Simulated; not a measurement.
{"formula": "C7H13Cl2N3O2", "space_group": "P2_1", "property": "refractive index and optical absorption", "method": {"name": "r²SCAN+rVV10 by independent particles, moved to HSE06's gap, without excitons, local fields, phonons or spin–orbit coupling", "program": "dft", "known_error": "In our tests on three crystals of molecules or rare-gas atoms the refractive index was 6 to 9% too high, partly because their relaxed cells are denser than the measured ones."}, "notes": ["Local fields, which are strong in a molecule or a molecular ion, would lower the index most along its bonds, and can halve the birefringence, though they hardly changed a carbonate's.", "The onsets rest on HSE06's gap, which is too narrow in such crystals, and leave out excitons, which lower a real edge and so take back much of that error, or reverse it. In our two tests, that gap lay 0.3 and 0.4 eV above the measured edge of absorption.", "The remaining notes are on the crystal's structure and ground state.", "In a crystal of molecules, the gap in r²SCAN+rVV10 was typically 35 to 45% narrower than by G₀W₀ in our tests."], "values": {"refractive_index_at_long_wavelengths": 1.65, "electronic_permittivity": 2.73, "refractive_index_at_589_nm": 1.67, "refractive_index_at_589_nm_by_polarisation": {"along b": 1.56, "nearly perpendicular to the ab plane": 1.72, "at 10° from a": 1.74}, "birefringence_at_long_wavelengths": 0.166, "birefringence_at_589_nm": 0.177, "abbe_number": 45, "onset_of_direct_absorption_at_1_per_μm_eV": 5.65, "onset_above_band_gap_eV": 0.04, "onset_of_direct_absorption_at_10_per_μm_eV": 5.72, "direct_absorption_at_589_nm_per_μm": 0, "efficiency_of_an_ideal_solar_cell_0.5_μm_thick_by_direct_absorption_percent": 0.0}, "structure": {"cell": {"a": 8.214, "b": 6.837, "c": 9.307, "beta": 94.08}, "sites": [["C", "2a", 0.0421, 0, 0.2578], ["C", "2a", 0.0532, 0.309, 0.769], ["C", "2a", 0.1919, 0.9693, 0.3535], ["C", "2a", 0.2153, 0.3455, 0.8522], ["C", "2a", 0.3408, 0.9203, 0.5582], ["C", "2a", 0.3516, 0.9594, 0.3234], ["C", "2a", 0.3542, 0.3771, 0.0791], ["H", "2a", 0.03, 0.0494, 0.8804], ["H", "2a", 0.038, 0.6053, 0.6946], ["H", "2a", 0.104, 0.7265, 0.0708], ["H", "2a", 0.0763, 0.0606, 0.1557], ["H", "2a", 0.0813, 0.2464, 0.6659], ["H", "2a", 0.0832, 0.9369, 0.552], ["H", "2a", 0.1302, 0.6045, 0.2323], ["H", "2a", 0.3241, 0.3616, 0.1905], ["H", "2a", 0.3728, 0.8978, 0.6715], ["H", "2a", 0.4081, 0.9693, 0.2229], ["H", "2a", 0.4032, 0.5219, 0.0588], ["H", "2a", 0.4411, 0.2665, 0.0499], ["H", "2a", 0.4337, 0.4233, 0.5328], ["O", "2a", 0.2013, 0.3511, 0.9938], ["O", "2a", 0.3407, 0.3695, 0.7945], ["N", "2a", 0.046, 0.6648, 0.1564], ["N", "2a", 0.1893, 0.9432, 0.5], ["N", "2a", 0.441, 0.93, 0.4522], ["Cl", "2a", 0.1843, 0.4511, 0.431], ["Cl", "2a", 0.2253, 0.8621, 0.9082]], "relaxed_in": "r²SCAN+rVV10", "starting_structure": "a measured one from the Crystallography Open Database"}, "ground_state": {"method": "r²SCAN+rVV10", "program": "dft", "energy_above_hull_meV_per_atom": 182, "magnetic_order": "none"}, "notes_on_the_results": {"notes": ["Every transition is moved up by 0.98 eV, which makes the least direct gap 5.64 eV, as in HSE06. The band gap in HSE06 is 5.62 eV, and without phonons nothing is absorbed between the two.", "The transition across r²SCAN+rVV10's least direct gap, at Γ, is weak: its Kane energy 2|p|²/m is 0.02 eV, as a mean over polarisations. The first transition at that point whose mean Kane energy is 1 eV or more lies 1.41 eV higher. But absorption is strong just above that gap, so the transition across the least direct gap doesn't describe the edge.", "Some polarisation reaches 1 per μm at 5.64 eV, and at 5.85 eV all of them do, a spread of 0.21 eV. The first polarisation lies at 46° from a and the last at 31° from a, 77° apart.", "Up to 13 eV, the mean ε₂, smoothed by 0.1 eV, has 5 peaks, of which the lowest in energy and the most prominent are 1.2 at 6.2 eV, 1.5 at 7.0 eV, 2.2 at 8.5 eV and 2.9 at 9.2 eV.", "The remaining notes are on the crystal's structure and ground state.", "Its volume ends 6% smaller than in the measured structure from which it began. The calculation leaves out thermal and zero-point expansion."]}, "run_times": {"this_property": ["HSE06 single point with band energies (54 atoms, 12 k-points, bands at 7 k-points): 33 s on 16 vCPUs (AMD EPYC).", "r²SCAN+rVV10 single point with independent-particle optics (54 atoms, 36 k-points, 18-point k-mesh for the optics, 210 bands, k·p interpolation between the k-points): 43 s on 16 vCPUs (AMD EPYC).", "r²SCAN+rVV10 single point with independent-particle optics (54 atoms, 36 k-points, 1 k-point for the optics, 87 empty bands): 28 s on 16 vCPUs (AMD EPYC).", "Together these used 28 vCPU-minutes."]}}